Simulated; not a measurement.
{"film": "amorphous In–Ga oxide (In:Ga = 1:1)", "defect": "an oxygen vacancy", "method": "Plane-wave PAW DFT in VASP 6.6.1, with the potentials In_d, Ga_d_GW, Zn, O and H, at 450 eV, in a periodic amorphous cell of about 72 metal atoms, made self-consistent at the one k-point (¼, ¼, ¼). Each run begins with a rough one in PBEsol, which in a charged cell gives a BRMIX warning, as it starts from neutral atoms. Every run is a single point at a structure that r²SCAN relaxed in our DFT code, in a cell that a learned potential had quenched. A defect's structure is a minimum from a search about one site. It needn't be the lowest there, nor its charge the stable one. The cell has one defect for about 100 O, and a uniform background cancels any charge. Its O are matched to the perfect film's by the least movement, which also names any vacant site, and a distance from the defect is from the nearest of that site and its H. The O K edge is the absorption of X-rays by one O's 1s electron, in the dipole approximation, as the mean of three polarisations. The cell is made self-consistent, without spin, with a whole 1s electron or half of one taken from that O and from the cell, in the meta-GGA r²SCAN or LAK. With that density held, the empty levels are found at four special k-points. A line's energy is its level, plus the cost in total energy of the whole hole in the same functional, plus one constant for each method, which puts crystalline ZnO's highest peak at 537.6 eV, the median of seven published spectra, which span 1.1 eV. Lines are Gaussians, 1 eV wide at half height, and there are no vibrations or excitations of a second electron. Everything is for 528 to 548 eV. The edge is where the cross-section first reaches 0.25 Mb, the mean energy is weighted by it, and a peak is a maximum that stands out by 3% of the highest. An initial-state shift is the depth of r²SCAN's 1s level with no hole, less the mean in the perfect cell. For that, the levels of the half of the atoms that lie furthest from the defect are aligned with the perfect cell's. The O is the hydroxyl's, or at a vacancy the one within 4 Å whose level the vacancy changes most, up or down. It's compared with the O at the same site of the perfect film. A film's spectrum would be the mean over all its O. In, Ga and Zn count as bonded to O within 2.65, 2.35 and 2.5 Å, and to H within 2.45, 2.2 and 2.25, and H to O within 1.3. Sites with no such form, which can be most of them, give no value. Two sites that lead to one form count once, and a quantity is over those that have it in all its methods.", "film's_making": "The film is modelled by 8 cubic, periodic and stoichiometric cells of 180 atoms, with no surface and no hydrogen of their own. A learned potential cooled each from a melt, at 10 K/ps from 1,900 to 700 K, at no pressure. r²SCAN relaxed the cells to zero pressure, though a cube keeps a shear stress of about 1 GPa, and aged them: it put a vacancy (neutral, and +2) or a proton at each O, or a hydride beside each metal atom, relaxed, undid that and relaxed again, and kept any form that was over 0.04 eV lower with no O–O or metal–metal bond. A wider search can still find lower ones. A sputtered or ALD film isn't made so, and its structure may differ.", "known_errors": "At three sites in r²SCAN with a whole hole, a 3×3×3 mesh in place of the four k-points changed the cross-section by 1% on average, and moved the edge and peaks by at most 0.1 eV, though a faint peak can come or go. No larger cell was tried, and no second code has repeated a spectrum.", "lab_check": "Six measured peaks of crystalline β-Ga₂O₃, In₂O₃ and Mg(OH)₂ were compared with our nearest ones. On the scale that we had fixed beforehand, from the highest peaks of ZnO and MgO, r²SCAN's with a whole hole were 1.0 eV off on average, or 30% of the peaks' spacing, which misses our bar of 15%. That matched different peaks of MgO, so after seeing the spectra we set the scale here on ZnO alone. On it the miss is 0.5 eV (15%) with a whole hole in either functional, which is no fresh test. Half a hole does as well on the oxides, but gives no separate first peak in the hydroxide. The heights weren't checked, and we found no measured spectrum of a film like these or of a defect.", "summary_of": "O K edges", "density_g/cm³": 6.02, "cells": 8, "the change from the perfect film in the edge of the most changed O within 4 Å at charge +2, in eV": {"values": 38, "how_many_of_those_are_of_a_form_that": {"leaves a lasting rearrangement of the film": 12, "lies over another that a wider search found at its site": 12, "relaxes to another structure in HSE06": 1}, "mean": {"r²SCAN, whole hole": -0.01, "r²SCAN, half a hole": -0.05, "LAK, whole hole": -0.05}, "standard_deviation": {"r²SCAN, whole hole": 0.45, "r²SCAN, half a hole": 0.5, "LAK, whole hole": 0.47}, "least": {"r²SCAN, whole hole": -1.07, "r²SCAN, half a hole": -1.17, "LAK, whole hole": -1.22}, "most": {"r²SCAN, whole hole": 0.68, "r²SCAN, half a hole": 0.78, "LAK, whole hole": 0.66}, "mean_by_the_atom's_neighbours,_or_for_a_hydroxyl's_H_by_its_O's": {"In2Ga (10 values)": {"r²SCAN, whole hole": -0.17, "r²SCAN, half a hole": -0.14, "LAK, whole hole": -0.21}, "In2Ga2 (3 values)": {"r²SCAN, whole hole": 0.19, "r²SCAN, half a hole": 0.18, "LAK, whole hole": 0.13}, "In3 (3 values)": {"r²SCAN, whole hole": -0.39, "r²SCAN, half a hole": -0.43, "LAK, whole hole": -0.46}, "In3Ga (9 values)": {"r²SCAN, whole hole": 0.13, "r²SCAN, half a hole": 0.08, "LAK, whole hole": 0.1}, "In4 (3 values)": {"r²SCAN, whole hole": 0.17, "r²SCAN, half a hole": 0.11, "LAK, whole hole": 0.11}, "InGa2 (9 values)": {"r²SCAN, whole hole": -0.03, "r²SCAN, half a hole": -0.15, "LAK, whole hole": -0.05}}}, "the change from the perfect film in the edge of the most changed O within 4 Å at charge 0, in eV": {"values": 32, "how_many_of_those_are_of_a_form_that": {"is shallow in r²SCAN, and may ionise in a larger cell": 1, "leaves a lasting rearrangement of the film": 4, "relaxes to another structure in HSE06": 1}, "mean": {"r²SCAN, whole hole": -0.3, "r²SCAN, half a hole": -0.4, "LAK, whole hole": -0.32}, "standard_deviation": {"r²SCAN, whole hole": 0.32, "r²SCAN, half a hole": 0.33, "LAK, whole hole": 0.34}, "least": {"r²SCAN, whole hole": -1.14, "r²SCAN, half a hole": -1.08, "LAK, whole hole": -1.28}, "most": {"r²SCAN, whole hole": 0.45, "r²SCAN, half a hole": 0.47, "LAK, whole hole": 0.43}, "mean_by_the_atom's_neighbours,_or_for_a_hydroxyl's_H_by_its_O's": {"Ga3 (5 values)": {"r²SCAN, whole hole": -0.23, "r²SCAN, half a hole": -0.4, "LAK, whole hole": -0.23}, "In2Ga (11 values)": {"r²SCAN, whole hole": -0.42, "r²SCAN, half a hole": -0.46, "LAK, whole hole": -0.44}, "In2Ga2 (3 values)": {"r²SCAN, whole hole": -0.49, "r²SCAN, half a hole": -0.62, "LAK, whole hole": -0.56}, "In3 (3 values)": {"r²SCAN, whole hole": -0.25, "r²SCAN, half a hole": -0.31, "LAK, whole hole": -0.25}, "In3Ga (3 values)": {"r²SCAN, whole hole": -0.3, "r²SCAN, half a hole": -0.46, "LAK, whole hole": -0.3}, "InGa2 (5 values)": {"r²SCAN, whole hole": -0.09, "r²SCAN, half a hole": -0.16, "LAK, whole hole": -0.09}}}, "the change from the perfect film in the mean energy of the most changed O within 4 Å at charge +2, in eV": {"values": 38, "how_many_of_those_are_of_a_form_that": {"leaves a lasting rearrangement of the film": 12, "lies over another that a wider search found at its site": 12, "relaxes to another structure in HSE06": 1}, "mean": {"r²SCAN, whole hole": -0.06, "r²SCAN, half a hole": -0.09, "LAK, whole hole": -0.08}, "standard_deviation": {"r²SCAN, whole hole": 0.26, "r²SCAN, half a hole": 0.25, "LAK, whole hole": 0.26}, "least": {"r²SCAN, whole hole": -0.56, "r²SCAN, half a hole": -0.62, "LAK, whole hole": -0.57}, "most": {"r²SCAN, whole hole": 0.61, "r²SCAN, half a hole": 0.48}, "mean_by_the_atom's_neighbours,_or_for_a_hydroxyl's_H_by_its_O's": {"In2Ga (10 values)": {"r²SCAN, whole hole": -0.06, "r²SCAN, half a hole": -0.1, "LAK, whole hole": -0.09}, "In2Ga2 (3 values)": {"r²SCAN, whole hole": -0.21, "r²SCAN, half a hole": -0.23, "LAK, whole hole": -0.23}, "In3 (3 values)": {"r²SCAN, whole hole": -0.03, "r²SCAN, half a hole": -0.15, "LAK, whole hole": -0.04}, "In3Ga (9 values)": {"r²SCAN, whole hole": -0.11, "r²SCAN, half a hole": -0.16, "LAK, whole hole": -0.13}, "In4 (3 values)": {"r²SCAN, whole hole": -0.12, "r²SCAN, half a hole": -0.14, "LAK, whole hole": -0.12}, "InGa2 (9 values)": {"r²SCAN, whole hole": 0.06, "r²SCAN, half a hole": 0.06, "LAK, whole hole": 0.05}}}, "the change from the perfect film in the mean energy of the most changed O within 4 Å at charge 0, in eV": {"values": 32, "how_many_of_those_are_of_a_form_that": {"is shallow in r²SCAN, and may ionise in a larger cell": 1, "leaves a lasting rearrangement of the film": 4, "relaxes to another structure in HSE06": 1}, "mean": {"r²SCAN, whole hole": -0.07, "r²SCAN, half a hole": -0.17, "LAK, whole hole": -0.07}, "standard_deviation": {"r²SCAN, whole hole": 0.22, "r²SCAN, half a hole": 0.25, "LAK, whole hole": 0.22}, "most": {"r²SCAN, whole hole": 0.35, "r²SCAN, half a hole": 0.3, "LAK, whole hole": 0.34}, "mean_by_the_atom's_neighbours,_or_for_a_hydroxyl's_H_by_its_O's": {"Ga3 (5 values)": {"r²SCAN, whole hole": -0.17, "r²SCAN, half a hole": -0.24, "LAK, whole hole": -0.16}, "In2Ga (11 values)": {"r²SCAN, whole hole": -0.06, "r²SCAN, half a hole": -0.17, "LAK, whole hole": -0.06}, "In2Ga2 (3 values)": {"r²SCAN, whole hole": -0.34, "r²SCAN, half a hole": -0.46, "LAK, whole hole": -0.36}, "In3 (3 values)": {"r²SCAN, whole hole": 0.18, "r²SCAN, half a hole": 0.06, "LAK, whole hole": 0.17}, "In3Ga (3 values)": {"r²SCAN, whole hole": -0.16, "r²SCAN, half a hole": -0.34, "LAK, whole hole": -0.16}, "InGa2 (5 values)": {"r²SCAN, whole hole": 0.07, "r²SCAN, half a hole": 0.02, "LAK, whole hole": 0.06}}}, "the edge of the most changed O within 4 Å at charge +2, in eV": {"values": 38, "how_many_of_those_are_of_a_form_that": {"leaves a lasting rearrangement of the film": 12, "lies over another that a wider search found at its site": 12, "relaxes to another structure in HSE06": 1}, "mean": {"r²SCAN, whole hole": 531.87, "r²SCAN, half a hole": 531.76, "LAK, whole hole": 531.8}, "standard_deviation": {"r²SCAN, whole hole": 0.55, "r²SCAN, half a hole": 0.56}, "least": {"r²SCAN, whole hole": 530.46, "r²SCAN, half a hole": 530.61, "LAK, whole hole": 530.22}, "most": {"r²SCAN, whole hole": 532.97, "r²SCAN, half a hole": 532.97, "LAK, whole hole": 532.95}, "mean_by_the_atom's_neighbours,_or_for_a_hydroxyl's_H_by_its_O's": {"In2Ga (10 values)": {"r²SCAN, whole hole": 531.5, "r²SCAN, half a hole": 531.43, "LAK, whole hole": 531.42}, "In2Ga2 (3 values)": {"r²SCAN, whole hole": 532.53, "r²SCAN, half a hole": 532.5, "LAK, whole hole": 532.44}, "In3 (3 values)": {"r²SCAN, whole hole": 531.17, "r²SCAN, half a hole": 531.01, "LAK, whole hole": 531.07}, "In3Ga (9 values)": {"r²SCAN, whole hole": 531.82, "r²SCAN, half a hole": 531.65, "LAK, whole hole": 531.76}, "In4 (3 values)": {"r²SCAN, whole hole": 531.6, "r²SCAN, half a hole": 531.45, "LAK, whole hole": 531.5}, "InGa2 (9 values)": {"r²SCAN, whole hole": 532.3, "r²SCAN, half a hole": 532.2, "LAK, whole hole": 532.25}}}, "the edge of the most changed O within 4 Å at charge 0, in eV": {"values": 32, "how_many_of_those_are_of_a_form_that": {"is shallow in r²SCAN, and may ionise in a larger cell": 1, "leaves a lasting rearrangement of the film": 4, "relaxes to another structure in HSE06": 1}, "mean": {"r²SCAN, whole hole": 531.7, "r²SCAN, half a hole": 531.59, "LAK, whole hole": 531.65}, "standard_deviation": {"r²SCAN, whole hole": 0.61, "r²SCAN, half a hole": 0.7, "LAK, whole hole": 0.63}, "least": {"r²SCAN, whole hole": 530.48, "r²SCAN, half a hole": 530.53, "LAK, whole hole": 530.31}, "most": {"r²SCAN, whole hole": 533.12, "r²SCAN, half a hole": 533.45, "LAK, whole hole": 533.08}, "mean_by_the_atom's_neighbours,_or_for_a_hydroxyl's_H_by_its_O's": {"Ga3 (5 values)": {"r²SCAN, whole hole": 532.74, "r²SCAN, half a hole": 532.8, "LAK, whole hole": 532.7}, "In2Ga (11 values)": {"r²SCAN, whole hole": 531.27, "r²SCAN, half a hole": 531.16, "LAK, whole hole": 531.21}, "In2Ga2 (3 values)": {"r²SCAN, whole hole": 531.55, "r²SCAN, half a hole": 531.32, "LAK, whole hole": 531.46}, "In3 (3 values)": {"r²SCAN, whole hole": 531.36, "r²SCAN, half a hole": 531.2, "LAK, whole hole": 531.34}, "In3Ga (3 values)": {"r²SCAN, whole hole": 531.58, "r²SCAN, half a hole": 531.39, "LAK, whole hole": 531.53}, "InGa2 (5 values)": {"r²SCAN, whole hole": 532.14, "r²SCAN, half a hole": 532.07, "LAK, whole hole": 532.12}}}, "the mean energy of the most changed O within 4 Å at charge +2, in eV": {"values": 38, "how_many_of_those_are_of_a_form_that": {"leaves a lasting rearrangement of the film": 12, "lies over another that a wider search found at its site": 12, "relaxes to another structure in HSE06": 1}, "mean": {"r²SCAN, whole hole": 538.47, "r²SCAN, half a hole": 538.7, "LAK, whole hole": 538.43}, "standard_deviation": {"r²SCAN, whole hole": 0.28, "r²SCAN, half a hole": 0.35, "LAK, whole hole": 0.28}, "least": {"r²SCAN, whole hole": 537.88, "r²SCAN, half a hole": 537.87, "LAK, whole hole": 537.85}, "most": {"r²SCAN, whole hole": 539.25, "r²SCAN, half a hole": 539.51, "LAK, whole hole": 539.22}, "mean_by_the_atom's_neighbours,_or_for_a_hydroxyl's_H_by_its_O's": {"In2Ga (10 values)": {"r²SCAN, whole hole": 538.39, "r²SCAN, half a hole": 538.59, "LAK, whole hole": 538.34}, "In2Ga2 (3 values)": {"r²SCAN, whole hole": 538.5, "r²SCAN, half a hole": 538.82, "LAK, whole hole": 538.48}, "In3 (3 values)": {"r²SCAN, whole hole": 538.44, "r²SCAN, half a hole": 538.5, "LAK, whole hole": 538.39}, "In3Ga (9 values)": {"r²SCAN, whole hole": 538.32, "r²SCAN, half a hole": 538.48, "LAK, whole hole": 538.29}, "In4 (3 values)": {"r²SCAN, whole hole": 538.22, "r²SCAN, half a hole": 538.33, "LAK, whole hole": 538.19}, "InGa2 (9 values)": {"r²SCAN, whole hole": 538.8, "r²SCAN, half a hole": 539.16, "LAK, whole hole": 538.77}}}, "the mean energy of the most changed O within 4 Å at charge 0, in eV": {"values": 32, "how_many_of_those_are_of_a_form_that": {"is shallow in r²SCAN, and may ionise in a larger cell": 1, "leaves a lasting rearrangement of the film": 4, "relaxes to another structure in HSE06": 1}, "mean": {"r²SCAN, whole hole": 538.52, "r²SCAN, half a hole": 538.71, "LAK, whole hole": 538.5}, "standard_deviation": {"r²SCAN, whole hole": 0.3, "r²SCAN, half a hole": 0.38, "LAK, whole hole": 0.3}, "least": {"r²SCAN, whole hole": 537.94, "r²SCAN, half a hole": 538.01, "LAK, whole hole": 537.92}, "most": {"r²SCAN, whole hole": 539.24, "r²SCAN, half a hole": 539.52, "LAK, whole hole": 539.23}, "mean_by_the_atom's_neighbours,_or_for_a_hydroxyl's_H_by_its_O's": {"Ga3 (5 values)": {"r²SCAN, whole hole": 538.56, "r²SCAN, half a hole": 538.95, "LAK, whole hole": 538.53}, "In2Ga (11 values)": {"r²SCAN, whole hole": 538.42, "r²SCAN, half a hole": 538.57, "LAK, whole hole": 538.39}, "In2Ga2 (3 values)": {"r²SCAN, whole hole": 538.4, "r²SCAN, half a hole": 538.55, "LAK, whole hole": 538.38}, "In3 (3 values)": {"r²SCAN, whole hole": 538.52, "r²SCAN, half a hole": 538.57, "LAK, whole hole": 538.49}, "In3Ga (3 values)": {"r²SCAN, whole hole": 538.29, "r²SCAN, half a hole": 538.37, "LAK, whole hole": 538.29}, "InGa2 (5 values)": {"r²SCAN, whole hole": 539.01, "r²SCAN, half a hole": 539.32, "LAK, whole hole": 538.99}}}}